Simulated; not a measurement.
{"formula": "Ba2Au3Ga", "space_group": "Pmm2", "property": "electric field gradients and quadrupole couplings", "method": {"name": "r²SCAN", "program": "dft", "known_error": "These runs use's own PAW data, which differ from the ground state's."}, "notes": ["The gradients are for atoms at rest. Vzz is the tensor's principal value of largest size. A coupling is the size of eQVzz/h, for the isotope's tabulated quadrupole moment Q (Stone, IAEA, INDC(NDS)-0833, 2021). A site's number counts its element's sites in the structure's order.", "Spin–orbit coupling is left out, which can move the gradients at and beside Au. In our tests it moved some heavy elements' by next to nothing, and Bi's in Bi₂Se₃ by over half."], "caution": "Some of these results are doubtful; see the notes after them.", "structure": {"cell": {"a": 4.363, "b": 4.736, "c": 8.179}, "sites": [["Ba", "1a", 0, 0, 0], ["Ba", "1b", 0, 0.5, 0.4793], ["Au", "1c", 0.5, 0, 0.3292], ["Au", "1c", 0.5, 0, 0.678], ["Au", "1d", 0.5, 0.5, 0.129], ["Ga", "1d", 0.5, 0.5, 0.8088]], "relaxed_in": "r²SCAN", "starting_structure": "a calculated one from the Alexandria database"}, "values": {"sites": {"Ba1": {"Vzz_1e21_V_per_m2": -4.01, "asymmetry": 0.26, "isotope": "137Ba", "quadrupole_coupling_size_MHz": 22.9, "highest_NQR_line_MHz": 11.6}, "Ba2": {"Vzz_1e21_V_per_m2": -4.84, "asymmetry": 0.28, "isotope": "137Ba", "quadrupole_coupling_size_MHz": 27.6, "highest_NQR_line_MHz": 14.0}, "Au1": {"Vzz_1e21_V_per_m2": 31.9, "asymmetry": 0.09, "Vzz_axis": "along a", "isotope": "197Au", "quadrupole_coupling_size_MHz": 422, "highest_NQR_line_MHz": 211}, "Au2": {"Vzz_1e21_V_per_m2": 33.0, "asymmetry": 0.85, "Vzz_axis": "along a", "isotope": "197Au", "quadrupole_coupling_size_MHz": 437, "highest_NQR_line_MHz": 243}, "Au3": {"Vzz_1e21_V_per_m2": 32.4, "asymmetry": 0.66, "Vzz_axis": "along a", "isotope": "197Au", "quadrupole_coupling_size_MHz": 429, "highest_NQR_line_MHz": 230}, "Ga": {"Vzz_1e21_V_per_m2": 9.72, "asymmetry": 0.15, "isotope": "69Ga", "quadrupole_coupling_size_MHz": 40.2, "highest_NQR_line_MHz": 20.2}}}, "ground_state": {"method": "r²SCAN", "program": "dft", "energy_above_hull_meV_per_atom": 28, "magnetic_order": "none"}, "notes_on_the_results": {"notes": ["By Löwdin's projections in the DFT code, Au1's d orbitals hold 9.74 electrons, and dxy + dx²−y² − (dxz + dyz)/2 − dz² is 0.00, with z along the axis of Vzz; Au2's d orbitals hold 9.67 electrons, and dxy + dx²−y² − (dxz + dyz)/2 − dz² is −0.05, with z along the axis of Vzz; Au3's d orbitals hold 9.70 electrons, and dxy + dx²−y² − (dxz + dyz)/2 − dz² is −0.02, with z along the axis of Vzz. These counts move charge from anions to cations, so they compare only between sites with like neighbours, and to about 0.03 electron. A positive imbalance makes Vzz more positive, but uneven p orbitals, which aren't counted, often outweigh it.", "The gradient at Au1, Au2 and Au3 is less sure than the known error says. Those of linear gold(I) were 11 to 38% too small, and those of square-planar gold(III) up to 1.9 mm/s off, most of all where the measured one is near zero.", "At Ba1, Ba2 and Ga, a coarser mesh of k-points may change the gradient by up to a quarter, or by 0.04 × 10²¹ V/m² where it is small.", "Where the asymmetry is near 1, Vzz's sign and axis say little."]}, "run_times": {"this_property": ["r²SCAN single point with electric field gradients (6 atoms, 2,184 k-points): 2.6 min on 4 vCPUs (Intel Xeon).", "r²SCAN single point with electric field gradients on a coarser k-mesh as a check (6 atoms, 1,100 k-points): 52 s on 4 vCPUs (Intel Xeon).", "r²SCAN single point (6 atoms, 540 k-points): 39 s on 4 vCPUs (AMD EPYC).", "Together these used 16 vCPU-minutes."]}}